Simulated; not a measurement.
{"formula": "Cu6Sn5", "space_group": "C2/c", "property": "relaxed structure and ground state", "method": {"name": "BEEF-vdW", "program": "VASP 6.6.1", "in_general": "The crystal is relaxed with density functional theory in VASP, a plane-wave PAW code, using BEEF-vdW, a nonlocal van der Waals functional that was trained on molecules, solids and surfaces, with spin. DFT starts from a learned potential's guess (PET-MAD or PET-OMat) where that lies near the starting structure, and from the starting structure too where the guess goes far. A few collinear magnetic orders are tried wherever a moment survives, and the relaxation keeps the starting symmetry unless such an order lowers it. All this is at 0 K, for perfectly ordered crystals, without zero-point energy, spin–orbit coupling or a Hubbard U. VASP gives the energies, forces and stresses, and our own optimiser moves the atoms and the cell, with the stress corrected for the finite cutoff."}, "structure": {"cell": {"a": 11.257, "b": 7.449, "c": 10.066, "beta": 98.73}, "sites": [["Cu", "4a", 0, 0, 0], ["Cu", "4e", 0, 0.1597, 0.25], ["Cu", "8f", 0.1012, 0.4702, 0.203], ["Cu", "8f", 0.1934, 0.0053, 0.8895], ["Sn", "4e", 0, 0.7984, 0.25], ["Sn", "8f", 0.1082, 0.3369, 0.4718], ["Sn", "8f", 0.2138, 0.153, 0.1425]], "relaxed_in": "BEEF-vdW", "starting_structure": "a measured one from the Crystallography Open Database", "before_relaxation": {"space_group": "C2/c", "cell": {"a": 11.036, "b": 7.288, "c": 9.841, "beta": 98.81}, "sites": [["Cu", "4a", 0, 0, 0], ["Cu", "4e", 0, 0.1667, 0.25], ["Cu", "8f", 0.1, 0.4862, 0.2], ["Cu", "8f", 0.1959, 0.0069, 0.8917], ["Sn", "4e", 0, 0.8057, 0.25], ["Sn", "8f", 0.1083, 0.3472, 0.4666], ["Sn", "8f", 0.2116, 0.1667, 0.1442]]}}, "values": {"volume_Å3_per_atom": 18.96, "density_g_per_cm3": 7.76, "formation_energy_eV_per_atom": 0.007, "band_gap_eV": 0.0, "magnetic_order": "none"}, "measured": ["Measured at an unlisted temperature: a = 11.036 Å, b = 7.288 Å, c = 9.841 Å and β = 98.81° (Larsson et al., Acta Crystallographica B, 1994; COD 2101211). The relaxed volume is 6.7% larger. In the measured cell, the relaxed fractional coordinates put every atom within 0.13 Å of its measured place."], "notes_on_the_results": {"notes": ["Relaxed Cu₆Sn₅: space group C2/c, 22 atoms in the primitive cell, 18.96 Å³ per atom, 7.76 g/cm³", "Neighbours: Cu1 has 4 Cu (2 at 2.59 and 2 at 2.78 Å) and 6 Sn (2 at 2.82, 2 at 2.85 and 2 at 2.93 Å). Cu2 has 6 Cu (2 at 2.65, 2 at 2.70 and 2 at 2.78 Å) and 5 Sn (1 at 2.69, 2 at 2.72 and 2 at 2.79 Å). Cu3 and Cu4 have 3 Cu at 2.59 to 2.70 Å and 6 Sn at 2.75 to 2.90 Å. Sn1 has 7 Cu at 2.69 to 2.93 Å and 4 Sn (2 at 3.37 and 2 at 3.42 Å). Sn2 and Sn3 have 7 Cu at 2.72 to 2.90 Å and 3 Sn at 3.37 to 3.42 Å.", "Formation energy: 0.007 eV per atom, from fcc Cu (space group Fm-3m) and grey Sn (space group Fd-3m).", "Magnetism: no moments. No lower state came from starting with parallel spins.", "Band gap (BEEF-vdW): none, so it is a metal. The density of states at the Fermi level, averaged over about 0.1 eV, is 0.34 per eV per atom."]}, "run_times": {"this_calculation": ["The learned potential PET-MAD, first guess at the structure, which DFT may not use (22 atoms): 21 s on 4 vCPUs (Intel Xeon).", "VASP, BEEF-vdW single point, 4 runs (22 atoms): from 3.4 min (16 k-points, spin-polarised, light settings) to 11 min (120 k-points) on 32 vCPUs, summing to 27 min.", "The learned potential PET-OMat, finite-difference Hessian to precondition DFT's relaxation, 2 runs (22 atoms): 10 to 11 s each on 4 vCPUs (AMD EPYC).", "VASP, BEEF-vdW relaxation, 2 runs (22 atoms): 22 min (48 k-points, 6 steps) and 24 min (120 k-points, 4 steps) on 32 vCPUs (AMD EPYC).", "VASP, BEEF-vdW single point with band energies (22 atoms, 120 k-points, bands at 86 k-points): 14 min on 32 vCPUs (AMD EPYC).", "Together these used 46 vCPU-hours."]}}